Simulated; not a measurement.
{"formula": "YBO3", "space_group": "Cmcm", "property": "effective masses", "method": {"name": "r²SCAN without spin–orbit coupling or phonons, as the bare bands' conductivity masses, averaged over each edge's carriers at 300 K", "program": "The DFT code and BoltzTraP2 26.3.1", "known_error": "In our tests against HSE06 with spin–orbit coupling, r²SCAN's mean masses were 8% off for the electrons of 12 semiconductors and 13% off for the holes of nine, which were mostly too light."}, "notes": ["A carrier's mass is the harmonic mean over directions.", "The distance to the next band is the least at one k-point, among the states within 0.1 eV of the edge.", "Coordinates of k are in the reciprocal axes of the conventional cell.", "The remaining notes are on the crystal's structure and ground state.", "The gap in r²SCAN is typically 20 to 30% too narrow, by our tests."], "structure": {"cell": {"a": 11.341, "b": 6.538, "c": 8.821}, "sites": [["Y", "4a", 0, 0, 0], ["Y", "8e", 0.3295, 0, 0], ["B", "4c", 0, 0.4241, 0.25], ["B", "8g", 0.1204, 0.7861, 0.25], ["O", "4c", 0, 0.8818, 0.25], ["O", "8f", 0, 0.3155, 0.1066], ["O", "8g", 0.1085, 0.5568, 0.25], ["O", "16h", 0.1751, 0.1587, 0.6084]], "relaxed_in": "r²SCAN", "starting_structure": "a calculated one from the Materials Project"}, "values": {"electron_mass_mₑ": 2.1, "electron_masses_by_direction_mₑ": {"along c": 1.3, "along b": 1.7, "along a": 10}, "electron_density_of_states_mass_mₑ": 4.1, "effective_density_of_conduction_states_at_300_K_per_cm3": 2.1e+20, "conduction_bottom_at": "zone-boundary point k = (0.5, 0.5, 0)", "distance_to_the_next_conduction_band_eV": 0.1, "hole_mass_mₑ": 2.4, "hole_masses_by_direction_mₑ": {"along c": 0.95, "along a": 9.5, "along b": 14}, "hole_density_of_states_mass_mₑ": 5.7, "effective_density_of_valence_states_at_300_K_per_cm3": 3.4e+20, "valence_top_at": "Γ", "distance_to_the_next_valence_band_eV": 0.0}, "ground_state": {"method": "r²SCAN", "program": "dft", "energy_above_hull_meV_per_atom": 0, "magnetic_order": "none"}, "run_times": {"this_property": ["r²SCAN single point with band energies, 5 runs (30 atoms, 36 k-points): from 6 s (bands at 40 k-points) to 63 s (bands at 320 k-points) on 16 vCPUs, summing to 3.5 min.", "BoltzTraP2, band interpolation and Boltzmann transport (30 atoms, 10 bands, 504 irreducible k-points): 6 s on 4 vCPUs (Intel Xeon).", "Together these used 57 vCPU-minutes."]}}